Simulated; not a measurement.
{"formula": "Cr2P5O15", "space_group": "P2/c", "property": "effective masses", "method": {"name": "r²SCAN+U without spin–orbit coupling or phonons, as the bare bands' conductivity masses, averaged over each edge's carriers at 300 K", "program": "The DFT code and BoltzTraP2 26.3.1"}, "notes": ["A carrier's mass is the harmonic mean over directions.", "The distance to the next band is the least at one k-point, among the states within 0.1 eV of the edge.", "A density-of-states mass is that of one band with both spins which would hold as many carriers.", "The moments are held in their order, which a real crystal may have lost at 300 K. Another order, even of nearly the same energy, can halve or double a heavy mass.", "Values are capped at 50 mₑ. A heavier mass is only rough, and the interpolation's noise can make it far too light.", "These masses can depend strongly on the U, and with the same U two codes differed by a quarter in one of our tests. Real carriers in such a crystal may hop as small polarons, which are left out.", "Coordinates of k are in the reciprocal axes of the conventional cell.", "The remaining notes are on the crystal's structure and ground state.", "In our tests on oxides, the gap in r²SCAN with a U missed measured ones by 0.5 eV on average, and was about as often too wide as too narrow.", "r²SCAN+U can choose the wrong magnetic order, or give one to a crystal that really has none."], "caution": "Some of these results are doubtful; see the notes after them.", "values": {"electron_mass_mₑ": 9.5, "electron_masses_by_direction_mₑ": {"at 27° from [101]": 6.0, "along b": 7.5, "at 22° from [10−1]": "over 50"}, "electron_density_of_states_mass_mₑ": 6.0, "effective_density_of_conduction_states_at_300_K_per_cm3": 3.7e+20, "conduction_bottom_at": "near k = (0.18, 0.5, −0.39)", "distance_to_the_next_conduction_band_of_its_spin_eV": 0.0, "distance_to_the_conduction_bottom_of_the_other_spin_eV": 2.51, "hole_mass_mₑ": 17, "hole_masses_by_direction_mₑ": {"at 28° from [101]": 9.2, "along b": 19, "at 20° from [10−1]": "over 50"}, "hole_density_of_states_mass_mₑ": 8.4, "effective_density_of_valence_states_at_300_K_per_cm3": 6.1e+20, "valence_top_at": "Γ", "distance_to_the_next_valence_band_of_its_spin_eV": 0.0, "distance_to_the_valence_top_of_the_other_spin_eV": "over 3"}, "structure": {"cell": {"a": 5.24, "b": 8.064, "c": 13.344, "beta": 106.52}, "sites": [["Cr", "4g", 0.0767, 0.2083, 0.4694], ["P", "2e", 0, 0.4324, 0.25], ["P", "4g", 0.3522, 0.3235, 0.893], ["P", "4g", 0.5074, -0.0149, 0.8591], ["O", "2f", 0.5, 1.0934, 0.25], ["O", "4g", 0.069, 0.3421, 0.1641], ["O", "4g", 0.1548, 0.3022, 0.9523], ["O", "4g", 0.2466, 0.4454, 0.7972], ["O", "4g", 0.2015, 0.0112, 0.582], ["O", "4g", 0.3574, 0.1549, 0.8267], ["O", "4g", 0.3541, 0.1246, 0.4091], ["O", "4g", 0.3669, 0.3662, 0.5518]], "relaxed_in": "r²SCAN+U (U = 1 eV on Cr)", "starting_structure": "a calculated one from the Materials Project"}, "ground_state": {"method": "r²SCAN+U", "program": "dft", "energy_above_hull_meV_per_atom": 61, "magnetic_order": "ferromagnetic", "kind_of_order_is_decided_in_this_method": false}, "notes_on_the_results": {"notes": ["Electrons, whose edge lies at a point near k = (0.18, 0.5, −0.39): 6.03 mₑ at 27° from [101], 7.55 along b and 55 at 22° from [10−1], with a harmonic mean of 9.47. Their density-of-states mass, that of one band with both spins which would hold as many carriers as all their valleys do, is 6.00 mₑ. At the edge's own wavevector, the next band of its spin lies 0.14 eV higher. Among the states within 0.1 eV of the edge, that vertical distance falls to zero. The other spin's edge lies about 2.51 eV higher.", "Holes, whose edge lies at Γ: 9.22 mₑ at 28° from [101], 19.3 along b and 90 at 20° from [10−1], with a harmonic mean of 17.5. Their density-of-states mass, that of one band with both spins which would hold as many carriers as all their valleys do, is 8.43 mₑ. At the edge's own wavevector, the next band of its spin lies 0.12 eV lower. Among the states within 0.1 eV of the edge, that vertical distance falls to zero. The other spin's edge lies about 3.31 eV lower.", "HSE06 puts the conduction bottom at zone-boundary point k = (0, 0.5, 0), so the electrons' masses may differ from these.", "The gap of these bands, 0.25 eV, is well under HSE06's, 0.62, but HSE06 can overstate the gaps of such compounds, so either may be the nearer.", "The real crystal may be a metal, without these band edges.", "The remaining notes are on the crystal's structure and ground state.", "The crystal's relaxation moved far from the starting structure.", "The magnetic order is undecided, since the lowest states are too close to rank with confidence."], "on_the_method": {"known_error": "We have no test on magnets or on bands as narrow as its electrons' and holes', whose masses depend strongly on the functional and the U, and whose real carriers often hop as small polarons."}}, "run_times": {"this_property": ["r²SCAN+U single point with band energies, 6 runs (44 atoms, 96 k-points, spin-polarised): from 24 s (bands at 2 k-points) to 3.5 min (bands at 320 k-points) on 16 vCPUs, summing to 12 min.", "BoltzTraP2, band interpolation and Boltzmann transport (44 atoms, 4 bands, 337 irreducible k-points): 3 s on 4 vCPUs (Intel Xeon).", "Together these used 3.2 vCPU-hours."]}}